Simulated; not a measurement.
{"fragment": "CH3CHI", "formula": "C2H4I", "covered_by": "hfac*, 2 in the cell, or 1.3 a nm²", "abbreviations": {"hfac": "hexafluoroacetylacetonate, C5HO2F6"}, "face": "Ru(0001)", "about": "Part of a network of reactions for the thermal atomic layer deposition of Ru on itself. The slab was cut from the crystal at rev-vdW-DF2's lattice (a = 2.711, c = 4.276 Å), and is 6.4 Å thick, with its lowest 50% of atoms held. In rev-vdW-DF2's tests of this slab with Cl, CO and an adatom, a finer k-mesh than the energies' moved an energy of adsorption by up to 0.01 eV (0.5%), a wider cell (where the site was the same) by 0.01 eV (0.6%), and more held layers by 0.07 eV (3.3%), where the percentages are of those energies' mean size.", "method": "Plane-wave PAW DFT in our DFT code. rev-vdW-DF2 made the structures and vibrations, from starts that learned potentials proposed, and r²SCAN+rVV10, optB88-vdW and RPBE are single points on those structures. optB88-vdW is close kin to rev-vdW-DF2, so their agreement shows little. RPBE has no dispersion, so it binds large fragments too weakly, to the slab and to each other. A star marks what is adsorbed. Energies are electronic, with no zero-point energy unless they say so. PET-MAD ran with D3 dispersion. The slab is Ru100, with its lowest 50 atoms held, in a cell of 1.59 nm² by 25 Å, with a dipole correction. Its k-mesh is 2×2 shifted for structures and 3×3 shifted for energies, which are extrapolated from a Gaussian smearing of 0.2 eV. Each energy had a search for lower electronic states. rev-vdW-DF2's also tested for a magnet, and the other methods have spin only where it found one. In a bond or a structure the slab's atoms are marked (s) and the layer's (l), and z is from the slab's highest atom under the layer alone. Atoms count as bonded within 1.22 times the sum of their covalent radii plus 0.1 Å, and hollows of different stacking aren't told apart. Wavenumbers are with the slab held still, so by the reduced mass the stretch of a bond to one of its atoms is too low, by up to about half where that atom is much the lighter. The layer is held still too, so the stretch of a heavy atom's bond to one of its light atoms can be several times too low. The layer's copies are spectators, and whatever the equation names is added to them. Every structure has that same count, which stay whole on the slab but are arranged anew, and its energy is taken against the layer alone, as its own search arranged it, which needn't be the lowest way. What is added can squeeze the spectators into the rest of a small cell, which can cost more than on a wide face at this coverage. Only a metal atom that is added, bare or in a complex, may bond to spectators, and not if one of its ligands is their like. Any other bond to one counts as another species, and so as another step. Whether such a layer would form, or last at a process's temperature, isn't tested here.", "the_layer_alone_in_rev-vdW-DF2": {"copies_by_their_bonds": {"C to 1 Ru (×2); C to 2 Ru; O to 2 Ru (×2)": 2}}, "known_errors": ["Against 9 binding energies of H, O and small molecules on Ru, Rh and Ir, derived from measurements, the mean absolute error was 0.33 eV (29% of the mean size) in rev-vdW-DF2, 0.49 (43%) in r²SCAN+rVV10, 0.33 (29%) in optB88-vdW and 0.29 (25%) in RPBE. In rev-vdW-DF2, all of them were too strong. RPBE's error is mostly that of NH₃ and two alkanes, which it binds too weakly or not at all. In rev-vdW-DF2, 7 differences between them of over 0.2 eV (0.61 on average) were 25% off, and 100% had the right sign. So rev-vdW-DF2 missed our pass mark (0.2 eV and 25%, with differences under 50% off and 85% right in sign). Trends between faces are barely tested. No measured case had a halogen, a precursor or a large ligand, or was on Mo or a compound.", "That check is of clean faces. Among spectators only two values were checked, water's binding among O on Ru and CO's barrier to burning among O on Rh (with 0.44 of a layer, against the measured 0.5), and the mean absolute error was 0.18 eV (20% of the mean size) in rev-vdW-DF2, 0.33 (37%) in r²SCAN+rVV10, 0.18 (21%) in optB88-vdW and 0.27 (30%) in RPBE. These are too few for a pass.", "A lower arrangement may exist. A fragment that is no step's reactant has seldom had such a start.", "Of 161 random states and tops on covered faces, a search twice as long from another seed found one lower by over 0.1 eV for 29 (18%), by 1.12 eV at most, and only a higher one for 25. It found one for 1 of the 2 that had none.", "In 14 random cases with no spin in the narrower cells, VASP's r²SCAN+rVV10 gave the saddles' heights over their two ends within 0.008 eV of this program's on average (1.0% of their mean size), and 0.04 eV at worst."], "search": "The learned potential PET-MAD relaxed 73 starts, and then 32 changes to the lowest. Some were set aside, as it broke up (44 starts). Another learned potential relaxed the lowest again. DFT relaxed 2 of the proposed structures.", "reaction": "2 CH4(g) + HI(g) → CH3CHI* + 2.5 H2(g)", "its_energy_eV": {"covered": {"rev-vdW-DF2": -0.12, "r²SCAN+rVV10": -0.14, "optB88-vdW": -0.11, "RPBE": 1.58, "range": "1.72 eV, 353% of their mean size (0.03 eV without RPBE)", "signs": "differ, but only by RPBE's"}}, "in_rev-vdW-DF2": {"bonded": "C to 1 Ru; I to 3 Ru", "bonds_to_the_slab_Å": {"C5–Ru(s)": [2.09], "I7–Ru(s)": [2.73, 2.74, 3.24]}, "own_bonds_Å": {"C1–H2": 1.1, "C1–H3": 1.1, "C1–H4": 1.11, "C1–C5": 1.51, "C5–H6": 1.1, "C5–I7": 2.29}, "bader_charge_e": 0.03, "bader_charges_e": {"C1": 0.01, "H2": 0.04, "H3": 0.02, "H4": -0.02, "C5": -0.3, "H6": 0.1, "I7": 0.17}, "work_function_eV": {"the_layer_alone": 5.59, "with_it": 5.2}, "wavenumbers_cm-1": "61 71 106 116 186 243 281 341 440 902 925 986 1037 1191 1332 1370 1422 2770 2923 2966 2990", "to_the_nearest_spectators_Å": ["H6–O(l) 2.08", "I7–O(l) 3.11"], "structure_Å": "C1 0.00 0.00 2.71; H2 1.02 0.43 2.67; H3 -0.25 -0.16 3.77; H4 0.05 -1.01 2.24; C5 -0.94 0.94 2.00; H6 -1.05 1.91 2.51; I7 -3.05 0.10 2.27; Ru(s) -1.08 1.15 -0.07; Ru(s) -2.53 -1.17 -0.09; Ru(s) -3.83 1.17 -0.13; O(l) -1.11 3.78 1.61; O(l) -6.10 -0.07 1.65"}, "notes": ["So that value says nothing of the layer's effect, and isn't given."], "run_times": ["a search for a fragment's layers with the learned potential PET-MAD (212 atoms): 6,185 s on 16 vCPUs (AMD EPYC).", "anneals by molecular dynamics, and relaxations with a learned potential, and not DFT (128 atoms): 89 s on one shared H100.", "relaxations with a learned potential, and not DFT, 2 runs (128 to 135 atoms): 1 to 2 s each on one shared H100.", "rev-vdW-DF2 relaxation of a slab in our DFT code, 6 runs (128 to 135 atoms): 179 to 399 s each on 16 vCPUs (AMD EPYC, Intel Xeon).", "a run of our DFT code that needed more memory, 2 runs (128 to 135 atoms): 363 to 1,235 s each on 16 vCPUs (AMD EPYC, Intel Xeon).", "rev-vdW-DF2 single point on a slab in our DFT code, with a search for lower electronic states, 2 runs (128 to 135 atoms): 447 to 800 s each on 32 vCPUs (AMD EPYC, Intel Xeon).", "a search for a fragment's poses with the learned potential PET-MAD (107 atoms): 808 s on 16 vCPUs (AMD EPYC).", "a search for a fragment's poses among spectators with the learned potential PET-MAD (135 atoms): 1,330 s on 16 vCPUs (Intel Xeon).", "rev-vdW-DF2 single point on a slab in our DFT code, with a search for lower electronic states, 2 runs (128 atoms): 69 to 893 s each on 16 vCPUs (AMD EPYC).", "r²SCAN+rVV10 single point on a slab in our DFT code, with a search for lower electronic states, 2 runs (128 to 135 atoms): 494 to 574 s each on 16 vCPUs (AMD EPYC, Intel Xeon).", "optB88-vdW single point on a slab in our DFT code, with a search for lower electronic states, 2 runs (128 to 135 atoms): 141 to 181 s each on 16 vCPUs (AMD EPYC, Intel Xeon).", "RPBE single point on a slab in our DFT code, with a search for lower electronic states, 2 runs (128 to 135 atoms): 119 to 257 s each on 16 vCPUs (AMD EPYC, Intel Xeon).", "rev-vdW-DF2 force constants of an adsorbate by finite differences in our DFT code, 2 runs (135 atoms): 719 to 1,888 s each on 16 vCPUs (AMD EPYC, Intel Xeon)."]}